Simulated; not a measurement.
{"material": "amorphous Ti₃₇Ta₃₃Nb₃₀ oxide", "nominal_atomic_percent": {"Nb": 9.05, "O": 69.83, "Ta": 9.95, "Ti": 11.16}, "how_its_cells_were_made": "The learned potential PET-MAD-S 1.6 cooled 6 melts of about 98 atoms (starting temperature 3700 to 4400 K) at 80 to 98 K/ps, with its pressure corrected to DFT's, to 45% of their starting temperature, and then to 300 K in a few ps. VASP, in r²SCAN+rVV10 without spin, then relaxed each glass's atoms and volume at 0 K. Springs kept the hot anions from pairing. So fast a quench leaves more disorder than a real glass has, and the composition may really crystallise or unmix.", "cell": "Number 1 of 6. One cell's values scatter about the glass's.", "atoms_in_the_cell": {"Nb": 9, "O": 67, "Ta": 9, "Ti": 11}, "structure": {"method": "A learned potential's quench, last relaxed in r²SCAN+rVV10 by our DFT code.", "cubic_cell_side_angstrom": 10.933, "positions_angstrom": {"Nb": [[6.4, 3.8, 7.56], [7.49, 8.65, 9.17], [7.34, 4.84, 2.62], [6.92, 1.34, 10.01], [9.1, 3.69, 5.14], [4.01, 1.31, 0.45], [7.64, 8.86, 5.91], [1.93, 1.85, 9.12], [7.09, 1.57, 2.49]], "O": [[8.66, 5.24, 3.86], [10.3, 8.41, 3.05], [7.76, 10.82, 2.12], [0.48, 6.35, 4.44], [6.35, 8.52, 7.57], [8.28, 2.82, 3.25], [3.3, 2.68, 10.09], [9.09, 2.09, 6.06], [3.78, 2.4, 2.02], [4.75, 10.21, 6.31], [0.21, 1.23, 9.89], [4.7, 8.6, 3.39], [8.36, 1.9, 0.38], [1.13, 3.48, 8.38], [10.1, 0.46, 3.9], [5.93, 3.51, 2.88], [6.16, 1.8, 7.34], [0.58, 5.26, 2.36], [2.0, 7.42, 9.58], [0.34, 9.46, 9.88], [8.53, 1.21, 8.79], [4.72, 5.12, 4.82], [2.09, 4.97, 5.82], [2.95, 4.87, 3.16], [10.07, 4.83, 6.35], [1.17, 1.1, 2.04], [4.64, 4.16, 7.33], [3.87, 6.53, 8.02], [7.11, 5.4, 8.34], [10.1, 10.43, 1.17], [10.82, 3.22, 4.16], [1.74, 0.2, 4.88], [5.14, 0.79, 9.83], [2.44, 0.43, 10.52], [2.39, 0.94, 7.62], [4.5, 2.28, 5.15], [5.03, 5.29, 10.28], [6.15, 6.22, 2.82], [8.94, 7.45, 6.04], [4.14, 10.6, 1.46], [7.3, 10.22, 10.05], [0.23, 6.7, 7.81], [4.1, 7.62, 0.74], [10.76, 0.26, 7.09], [8.63, 9.55, 7.57], [9.41, 3.65, 8.91], [6.68, 3.17, 9.47], [0.48, 8.84, 5.94], [6.47, 7.5, 5.26], [8.12, 9.27, 4.18], [2.54, 9.25, 7.41], [2.24, 2.79, 4.13], [10.91, 3.41, 0.39], [0.28, 7.1, 0.71], [9.16, 7.81, 9.42], [4.41, 8.49, 9.29], [6.0, 1.71, 0.9], [2.48, 5.35, 10.93], [10.78, 5.55, 9.86], [6.17, 0.9, 3.93], [1.75, 9.43, 1.31], [7.75, 4.92, 0.81], [7.3, 3.97, 5.91], [2.3, 7.67, 2.99], [3.92, 7.34, 5.77], [7.41, 10.91, 6.02], [6.78, 7.28, 10.28]], "Ta": [[0.86, 1.46, 3.75], [4.23, 8.51, 7.43], [4.11, 3.41, 3.63], [10.76, 7.15, 6.03], [9.37, 10.04, 2.86], [3.68, 6.7, 10.01], [0.13, 7.59, 9.75], [3.49, 8.86, 1.94], [5.62, 0.84, 5.82]], "Ti": [[8.96, 0.5, 7.19], [5.13, 7.04, 4.24], [1.41, 10.49, 6.56], [6.77, 5.44, 10.16], [10.71, 4.64, 8.2], [9.8, 2.45, 10.29], [1.38, 4.59, 4.05], [0.64, 7.2, 2.61], [0.79, 10.59, 0.32], [0.79, 5.07, 0.5], [3.7, 5.5, 6.35]]}}, "density": {"method": "The volume that VASP's r²SCAN+rVV10 gave after the learned potential's quench.", "known_error": "It was 4% from the measured density (root mean square) in 45 oxide glasses and dense films.", "g_per_cm3": 5.16}, "thermal_conductivity": {"method": "Calculated by the harmonic theory of Allen and Feldman, in r²SCAN+rVV10 without spin, by our plane-wave PAW DFT code. That relaxed the cell's atoms again at its volume, to 0.003 eV/Å, and found its force constants by perturbation theory, at 500 eV and Γ. They were interpolated to 4×4×4 wavevectors, with the long-ranged forces of the Born charges. A mode's diffusivity sums its couplings to the others by the heat flux, and we gave that sum's delta function a Gaussian's standard deviation of 1.2 meV, which is four spacings of the lower half of the modes. The modes have Bose–Einstein statistics, and the structure is frozen at every temperature. Anharmonicity, the long free paths of sound waves, any electrons' heat and a film's interfaces are left out.", "known_error": "It usually reads low, and it failed its check on films. For about 55 bulk oxide glasses at room temperature, it gave a median 0.8 of the measured value, and 0.65 to 1.1 for eight in ten. About a quarter of those were measured as diffusivities, which we multiplied by our own heat capacities. For 19 oxide and nitride films the median was 0.8 too, but that range was 0.5 to 1.6, and it predicted the changes between one laboratory's films no better than assuming none. In–Zn and In–Ga–Zn oxides read 0.45 to 0.75, and no oxide of Hf or Zr could be checked. Other temperatures are nearly unchecked, and the cold values can be much lower still, as Si₃N₄'s was at 100 K.", "at_300_k_w_per_m_k": 0.785, "along_x_y_and_z_at_300_k_w_per_m_k": [0.79, 0.799, 0.767], "by_temperature_w_per_m_k": {"100 K": 0.4, "150 K": 0.548, "200 K": 0.653, "250 K": 0.729, "300 K": 0.785, "400 K": 0.859, "500 K": 0.902, "600 K": 0.929}}, "dielectric_response": {"method": "Perturbation theory in r²SCAN+rVV10 by our DFT code, on a shifted 2×2×2 mesh, with the ions' part from the harmonic modes at Γ. One soft mode can dominate that part in a cell.", "known_error": "These weren't themselves checked against measurements. In 356 oxide cells both constants were a median 2% above those of a method in VASP, whose static constant erred by about 25% against measured oxides. That one was 1.6 to 1.8 times too high for five of nine films with much La or Zr, and only 0.4 to 0.6 of the four highest measured constants, those of Nb₂O₅, SrTa₂O₆, LaLuO₃ and a bismuth borate.", "electronic_dielectric_constant": 4.64, "static_dielectric_constant": 20.2, "mean_born_charges_e": {"Nb": 6.31, "O": -2.54, "Ta": 6.36, "Ti": 5.11}}, "run_times": ["r²SCAN+rVV10 relaxation, perturbation theory with a field and Allen–Feldman sums in our DFT code (96 atoms): 548 s on 16 vCPUs (AMD EPYC)."]}